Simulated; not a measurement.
{"formula": "InGa3N4", "space_group": "P-43m", "property": "point defect", "of": {"defect": "Sn on In's site"}, "method": {"name": "r²SCAN supercell at one k-point, searched from several starting structures in PBEsol, corrected for its size, and set against HSE06's band edges", "program": "VASP 6.6.1, with our DFT code for the band edges and the permittivity, and pydefect 0.10.1 for the correction", "known_error": "Twenty donors' levels were 0.15 eV from measured ones on average, but the seven deeper than 0.1 eV were 0.4 off and the worst 1.4; formation energies were 0.5 eV off for Schottky and Frenkel pairs, nearly all in halides, and a like calculation of neutral oxygen vacancies was 0.8 eV off."}, "notes": ["Charges from +1 to −1 were calculated, in a supercell of 72 atoms whose images lie 10.3 Å apart. There, at one mean-value k-point, away from Γ, VASP relaxed ten defect structures with PBEsol, and then, with r²SCAN, the best at each charge that the defect held. A relaxation stops, often at its first step in the second functional, once it is predicted to gain under 4 meV more in the first or 8 meV in the second, and that gain is counted. One that runs out of steps may have up to 50 meV left. The size correction (after Kumagai and Oba) uses a static permittivity of 11.0.", "Only the nearest neighbours are listed, so longer bonds may be left out.", "The remaining notes are on the crystal's structure and ground state.", "The gap in r²SCAN is typically 20 to 30% too narrow, by our tests."], "caution": "Some of these results are doubtful; see the notes after them.", "values": {"host_band_gap_eV": 2.14, "stable_charges": [1, 0], "further_charges_may_be_stable": true, "transition_levels": [{"charges": "+1/0", "above_valence_band_eV": 2.13, "below_conduction_band_eV": 0.02, "kind": "shallow donor"}], "formation_energy_with_fermi_level_at_valence_band_top_eV": {"+1": -1.63, "0": 0.5}, "formation_energy_with_fermi_level_in_mid_gap_eV": -0.56, "growth_for_these_energies": {"chemical_potentials_from_elements_at_0_K_eV": {"Sn": 0.0, "In": 0.0}, "in_equilibrium_with": ["the phases into which the crystal would decompose, in its place", "elemental In", "elemental Sn", "solid InN from the Materials Project"]}}, "structure": {"cell": {"a": 4.623}, "sites": [["In", "1a", 0, 0, 0], ["Ga", "3c", 0, 0.5, 0.5], ["N", "4e", 0.2645, 0.2645, 0.2645]], "relaxed_in": "r²SCAN", "starting_structure": "a calculated one from the Alexandria database"}, "ground_state": {"method": "r²SCAN", "program": "our DFT code", "energy_above_hull_meV_per_atom": 55, "magnetic_order": "none"}, "notes_on_the_results": {"notes": ["Aligned by the mean electrostatic potential, HSE06's valence-band top lies 0.53 eV below r²SCAN's, and its conduction-band bottom 0.24 eV above r²SCAN's, whose gap is 1.37 eV with the supercell's settings. Unless it is said below, a deep level stays put while those edges move, so its depth changes by that edge's shift.", "The level (+1/0) is shallow: no deeper state of its electron was found by a search that began in PBEsol, and a hydrogen-like model with a calculated band mass of 0.14 free-electron masses binds it by roughly 0.016 eV.", "At a charge of +1, it has 4 N at 2.07 Å, where In had 4 N at 2.12 Å.", "By these energies the crystal can't form from N₂ at 1000 K and 1 bar (−1.03 eV for N), so, of the growths that its competing phases allow, the one that needs the least of that gas is taken, whether or not it is the best. These energies put the crystal 55 meV per atom above its competing phases of other formulas, so it is taken as level with them, which narrows the chemical potentials' range or fixes them.", "At a charge of −1 the extra electrons spread widely from each of the search's usual starting structures that settled in PBEsol, whose conduction band lies too low. So four distorted starting structures were relaxed again at a k-point where that band lies 0.93 eV higher. None gave a settled structure with those electrons localised in the gap. A DX centre isn't ruled out.", "With the Fermi level less than 1.63 eV above the valence-band top its energy is below zero, so it would form until it had pushed the Fermi level back. No growth is in equilibrium with so unstable a crystal. Its own atoms' chemical potentials are on average 0.05 eV higher than those that are used, and one element's may be many times that, which would shift the formation energies, but not the levels."]}, "run_times": {"this_property": ["Our DFT code, r²SCAN single point (8 atoms, 5×5×5 k-mesh): 5 s on 4 vCPUs (Intel Xeon Platinum 8375C).", "Our DFT code, HSE06 single point (8 atoms, 128 k-points): 11 s on 16 vCPUs (AMD EPYC).", "Our DFT code, r²SCAN single point with band energies (8 atoms, 256 k-points, bands at 4 k-points): 3 s on 4 vCPUs (Intel Xeon 6975P-C).", "Our DFT code, r²SCAN DFPT Γ-point phonons, permittivity and Born charges with their ground state (8 atoms, 256 k-points, further k-points of its own for the field's response): 55 s on 4 vCPUs (Intel Xeon 6975P-C).", "pydefect, finite-size charge corrections, 9 runs: 2 s each on 4 vCPUs (AMD EPYC), summing to 18 s.", "Its runs, timed or not, include those on the perfect crystal, and any on an element, but not those behind its hull of competing phases."]}}